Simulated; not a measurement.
{"formula": "AgPd2Te4", "space_group": "Fd-3m", "property": "Bader charges", "method": {"name": "r²SCAN+rVV10, with Bader's analysis of the density", "program": "our DFT code", "known_error": "In our tests on over 100 crystals, our DFT code's and VASP's mean charges of an element differed by 0.01 e in the median, and by about 0.3 e at most, in perchlorates, where our DFT code's match a calculation with all the electrons."}, "notes": ["A Bader charge is not an oxidation state: in a salt it's usually smaller, and in an alloy it also counts how the atoms share the space.", "Our own script averages the atoms' charges, and gives any maximum of the density on a bond between two like atoms of a non-metal or metalloid to those atoms.", "Electrons between the atoms, as in an electride, count as an atom's unless the density has a maximum there.", "The values leave out spin–orbit coupling."], "structure": {"origin_choice": 2, "cell": {"a": 11.402}, "sites": [["Ag", "8a", 0.125, 0.125, 0.125], ["Pd", "16d", 0.5, 0.5, 0.5], ["Te", "32e", 0.2633, 0.2633, 0.2633]], "relaxed_in": "r²SCAN+rVV10", "starting_structure": "a calculated one from the Alexandria database"}, "values": {"mean_charges_e": {"Ag": 0.06, "Pd": -0.11, "Te": 0.04}, "mean_basin_volumes_Å3": {"Ag": 25.3, "Pd": 18.1, "Te": 30.9}}, "ground_state": {"method": "r²SCAN+rVV10", "program": "our DFT code", "energy_above_hull_meV_per_atom": 72, "magnetic_order": "none"}, "run_times": {"this_property": ["Our DFT code, r²SCAN+rVV10 single point with Bader charges (14 atoms, 6×6×6 k-mesh): 48 s on 4 vCPUs (Intel Xeon)."]}}